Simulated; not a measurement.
{"formula": "Li4AlCr3O8", "space_group": "P2/m", "property": "Bader charges", "method": {"name": "r²SCAN+U (U = 1 eV on Cr), with Bader's analysis of the density", "program": "our DFT code", "known_error": "In our tests on over 100 crystals, our DFT code's and VASP's mean charges of an element differed by 0.01 e in the median, and by about 0.3 e at most, in perchlorates, where our DFT code's match a calculation with all the electrons."}, "notes": ["Sites are numbered by element in the order of the structure's list, and are given only where an element's atoms differ by 0.05 e or more.", "A Bader charge is not an oxidation state: in a salt it's usually smaller, and in an alloy it also counts how the atoms share the space.", "Our own script averages the atoms' charges, and gives any maximum of the density on a bond between two like atoms of a non-metal or metalloid to those atoms.", "The remaining notes are on the crystal's structure and ground state.", "In our tests on oxides, the gap in r²SCAN with a U missed measured ones by 0.5 eV on average, and was about as often too wide as too narrow.", "r²SCAN+U can choose the wrong magnetic order, or give one to a crystal that really has none."], "values": {"mean_charges_e": {"Li": 0.9, "Al": 2.58, "Cr": 1.81, "O": -1.45}, "charges_of_unlike_sites_e": {"O1": -1.48, "O2": -1.36, "O3": -1.48}, "mean_basin_volumes_Å3": {"Li": 2.9, "Al": 3.1, "Cr": 7.5, "O": 12.5}}, "structure": {"cell": {"a": 4.974, "b": 5.764, "c": 5.053, "beta": 109.14}, "sites": [["Li", "1a", 0, 0, 0], ["Li", "1b", 0, 0.5, 0], ["Li", "2j", 0.5, 0.2469, 0], ["Al", "1g", 0.5, 0, 0.5], ["Cr", "1h", 0.5, 0.5, 0.5], ["Cr", "2k", 0, 0.2475, 0.5], ["O", "2m", 0.2536, 0, 0.7217], ["O", "2n", 0.2396, 0.5, 0.7287], ["O", "4o", 0.2651, 0.241, 0.2778]], "relaxed_in": "r²SCAN+U (U = 1 eV on Cr)", "starting_structure": "a calculated one from the Materials Project"}, "ground_state": {"method": "r²SCAN+U", "program": "our DFT code", "energy_above_hull_meV_per_atom": 2, "magnetic_order": "antiferromagnetic"}, "run_times": {"this_property": ["Our DFT code, r²SCAN+U single point with Bader charges (32 atoms, 144 k-points, spin-polarised): 41 s on 16 vCPUs (Intel Xeon)."]}}